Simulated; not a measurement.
{"formula": "Cu4Te5O12Cl4", "space_group": "P4/n", "property": "effective masses", "method": {"name": "r²SCAN without spin–orbit coupling or phonons, as the bare bands' conductivity masses, averaged over each edge's carriers at 300 K", "program": "The DFT code and BoltzTraP2 26.3.1"}, "notes": ["A carrier's mass is the harmonic mean over directions.", "The distance to the next band is the least at one k-point, among the states within 0.1 eV of the edge.", "The moments are held in their order, which a real crystal may have lost at 300 K. Another order, even of nearly the same energy, can halve or double a heavy mass.", "The remaining notes are on the crystal's structure and ground state.", "r²SCAN can choose the wrong magnetic order, or give one to a crystal that really has none."], "caution": "Some of these results are doubtful; see the notes after them.", "structure": {"origin_choice": 2, "cell": {"a": 11.437, "c": 6.335}, "sites": [["Cu", "8g", 0.0951, 0.7435, 0.1492], ["Te", "2c", 0.25, 0.25, 0.135], ["Te", "8g", 0.0215, 0.6759, 0.6302], ["Cl", "8g", 0.054, 0.3838, 0.8346], ["O", "8g", 0.0779, 0.7881, 0.4399], ["O", "8g", 0.096, 0.2143, 0.2712], ["O", "8g", 0.1286, 0.716, 0.8534]], "relaxed_in": "r²SCAN", "starting_structure": "a calculated one from the Materials Project"}, "values": {"electron_mass_mₑ": 42, "electron_masses_by_direction_mₑ": {"in the ab plane": 43, "along c": 39}, "electron_density_of_states_mass_mₑ": 14, "effective_density_of_conduction_states_at_300_K_per_cm3": 1.3e+21, "distance_to_the_next_conduction_band_of_its_spin_eV": 0.0, "hole_mass_mₑ": 11, "hole_masses_by_direction_mₑ": {"in the ab plane": 28, "along c": 5.2}, "hole_density_of_states_mass_mₑ": 8.3, "effective_density_of_valence_states_at_300_K_per_cm3": 6e+20, "distance_to_the_next_valence_band_of_its_spin_eV": 0.0}, "ground_state": {"method": "r²SCAN", "program": "dft", "energy_above_hull_meV_per_atom": 0, "magnetic_order": "antiferromagnetic"}, "notes_on_the_results": {"notes": ["The gap of these bands, 1.50 eV, is well under HSE06's, 3.61, but HSE06 can overstate the gaps of such compounds, so either may be the nearer.", "The magnetic cell is twice as large as the crystal's primitive cell. That folds the bands, so the next band can be the same one, brought from another wavevector.", "The remaining notes are on the crystal's structure and ground state.", "Without a U, the gap in r²SCAN of a compound with moments on an open d shell can be several times too narrow."], "on_the_method": {"known_error": "We have no test on magnets or on bands as narrow as its electrons' and holes', whose masses depend strongly on the functional, and whose real carriers often hop as small polarons."}}, "run_times": {"this_property": ["r²SCAN single point with band energies, 12 runs (100 atoms, 36 k-points, spin-polarised): from 68 s (bands at 1 k-point) to 16 min (bands at 80 k-points) on 16 vCPUs, summing to 82 min.", "BoltzTraP2, band interpolation and Boltzmann transport (100 atoms, 44 bands, 51 irreducible k-points): 4 s on 4 vCPUs (AMD EPYC).", "Together these used 22 vCPU-hours."]}}